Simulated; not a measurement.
{"material": "amorphous Si₆₉Li₂₄B₇ oxide", "family": "silicate glasses and oxynitrides", "design": {"base": "Si", "second": "Li", "second_percent": 24, "third": "B", "third_percent": 7, "fourth": null, "fourth_percent": 0, "nitrogen": 0}, "nominal_atomic_percent": {"B": 2.69, "Li": 9.21, "O": 61.61, "Si": 26.49}, "method": "One cell of this glass, which learned potentials quenched from the melt and DFT then relaxed. One cell's values scatter about the glass's. Springs kept the hot anions from pairing. So fast a quench leaves more disorder than a real glass has, and the composition may really crystallise or unmix. VASP then calculated the cells in r²SCAN+rVV10 at one k-point, without spin. A cell counts as relaxed if no force is over 0.15 eV/Å. A learned potential proposes how the ions follow a strain or a field, and directions in which it slides are pinned. That can leave one cell's modulus a fifth too high. The moduli are Voigt's averages, an upper bound. Neighbours are counted within 1.32 times the cation's usual distance to its three nearest anions, and their means are over the cations. The mean bond length averages each kind of bond's median. The formation energy is from the elements' crystals and molecules, whose runs had their own cutoff and k-meshes, with no correction. The electrons' responses are plain r²SCAN's. The spectrum is of independent electrons on a finer mesh, with the empty bands raised by HSE06's shift. Tauc's line is fitted where α is 30,000 to 200,000 per cm, and no gap is given where it ends well below the cells' lowest transitions. The index is at 633 nm, from ε∞ in a finite field, with that spectrum's dispersion.", "check_against_measurements": {"summary": "Against measurements on dense films and bulk glasses of oxides and oxynitrides, this method's mean error, and its root-mean-square error in a change, were: density 1% low and 5% (45 cases); Young's modulus 18% low and 21% (29 cases); index 1% high and 3% (34 cases); dielectric constant κ 3% low and 37% (76 cases); Tauc gap 13% low and 23% (31 cases, and 1 with no value). Over amorphous materials of all sorts, they were 1% high and 2% for 50 bond lengths, and 1% high and 13% for 53 coordination numbers. No formation energy or thermal conductivity was compared.", "properties": {"density": {"bar": "met", "least_change_taken_as_resolved": "12%"}, "Young's modulus": {"bar": "missed, with an error in a change of 21% (23% among films), against a bar of 11% and 64% for predicting no change", "least_change_taken_as_resolved": "26%"}, "refractive index": {"bar": "missed, with an error in a change of 4.1% among films, against a bar of 3.5% and 19% for predicting no change", "least_change_taken_as_resolved": "7%"}, "dielectric constant κ": {"bar": "missed, with an error in a change of 37% (45% among films), against a bar of 15% and 90% for predicting no change", "least_change_taken_as_resolved": "57%"}, "Tauc gap": {"bar": "missed, with an error in a change of 23%, against a bar of 9% and 39% for predicting no change", "least_change_taken_as_resolved": "26%"}, "mean bond length": {"bar": "missed, with an error in a change of 2.7% among films, against a bar of 2% and 22% for predicting no change", "least_change_taken_as_resolved": "4%"}, "mean coordination number": {"bar": "missed, with an error in a change of 13% (15% among films), against a bar of 10% and 69% for predicting no change", "least_change_taken_as_resolved": "17%"}}}, "atoms_in_the_cell": {"B": 3, "Li": 9, "O": 61, "Si": 26}, "density_g_per_cm3": 2.288, "mean_coordination": 3.868, "mean_bond_length_angstrom": 1.692, "formation_energy_ev_per_atom": -2.853, "static_dielectric_constant": 5.47, "refractive_index": 1.502, "tauc_gap_ev": 7.023, "electronic_dielectric_constant": 2.231, "hse06_gap_between_levels_at_gamma_ev": 6.144, "failures": ["It gave no elastic constants. They came out unstable, which this method's noise can cause."], "structure_from_the_learned_potential": {"cubic_cell_side_angstrom": 10.959, "positions_angstrom": {"B": [[2.137, 3.599, 5.615], [7.527, 0.813, 8.295], [6.345, 2.598, 9.533]], "Li": [[9.149, 6.952, 6.442], [8.534, 7.938, 4.173], [10.249, 10.159, 3.846], [0.569, 5.62, 8.279], [3.689, 5.607, 7.589], [5.677, 6.533, 4.733], [9.637, 9.775, 6.115], [6.767, 5.139, 8.405], [3.958, 2.981, 3.391]], "O": [[4.761, 4.087, 1.609], [9.257, 2.681, 2.713], [6.323, 10.054, 5.967], [10.277, 10.196, 7.915], [7.701, 4.807, 3.385], [10.029, 5.084, 2.095], [4.085, 9.72, 4.656], [0.264, 9.726, 0.322], [9.677, 2.794, 6.515], [5.257, 6.008, 8.652], [6.487, 1.644, 8.59], [8.182, 0.827, 7.134], [1.382, 6.498, 4.884], [4.552, 7.996, 1.674], [10.242, 8.121, 5.391], [5.64, 8.182, 10.259], [6.858, 9.346, 1.333], [10.452, 7.245, 0.725], [7.27, 3.669, 9.495], [4.601, 10.325, 0.533], [2.225, 0.607, 4.782], [0.787, 7.763, 9.459], [5.947, 3.052, 3.338], [2.54, 4.164, 4.421], [1.247, 1.013, 7.196], [5.629, 5.954, 2.634], [2.759, 10.436, 2.496], [1.818, 9.986, 8.693], [2.277, 0.43, 0.14], [1.504, 8.066, 6.929], [7.165, 7.475, 5.544], [3.406, 7.929, 8.822], [1.02, 3.963, 6.27], [3.853, 0.222, 6.801], [10.003, 4.485, 4.578], [9.855, 0.397, 5.189], [3.488, 6.033, 0.39], [8.642, 9.483, 3.253], [1.465, 9.098, 4.404], [3.987, 6.064, 5.534], [9.298, 8.667, 9.83], [0.203, 0.88, 9.665], [2.953, 3.518, 10.783], [8.616, 0.386, 1.359], [7.887, 10.792, 9.197], [9.274, 5.164, 10.544], [3.938, 1.712, 1.59], [5.664, 8.381, 7.685], [8.245, 8.845, 7.386], [7.203, 4.231, 1.044], [0.938, 5.117, 0.195], [3.058, 6.244, 2.953], [2.983, 2.666, 6.163], [2.31, 5.342, 8.929], [7.754, 2.065, 4.917], [9.074, 2.609, 0.098], [0.057, 1.256, 1.313], [5.358, 2.52, 10.439], [9.988, 5.418, 7.108], [5.212, 1.21, 4.901], [6.713, 0.445, 3.01]], "Si": [[6.496, 1.686, 4.012], [10.71, 8.368, 10.579], [4.258, 2.979, 0.577], [2.58, 1.112, 6.294], [4.995, 7.546, 8.907], [2.633, 10.157, 4.071], [8.895, 9.654, 8.64], [10.457, 5.627, 0.656], [2.449, 5.065, 10.483], [2.814, 5.824, 4.496], [4.916, 10.745, 5.622], [8.222, 3.956, 10.814], [4.204, 6.406, 1.83], [6.324, 4.44, 2.425], [10.358, 4.218, 6.138], [5.434, 8.941, 0.707], [0.687, 0.329, 0.154], [8.956, 1.501, 5.855], [3.433, 0.203, 1.221], [1.933, 8.391, 8.455], [9.203, 4.25, 3.214], [7.73, 10.331, 2.292], [6.797, 8.612, 6.591], [0.865, 7.924, 5.416], [0.651, 0.078, 8.341], [9.463, 1.743, 1.412]]}}, "structure_relaxed_by_dft": {"cubic_cell_side_angstrom": 10.934, "positions_angstrom": {"B": [[2.129, 3.596, 5.627], [7.502, 0.803, 8.276], [6.33, 2.599, 9.507]], "Li": [[9.096, 6.953, 6.449], [8.546, 7.891, 4.152], [10.253, 10.144, 3.838], [0.565, 5.567, 8.255], [3.694, 5.586, 7.536], [5.668, 6.511, 4.694], [9.586, 9.757, 6.097], [6.793, 5.14, 8.33], [3.925, 2.958, 3.381]], "O": [[4.744, 4.108, 1.6], [9.204, 2.66, 2.714], [6.327, 10.036, 5.938], [10.244, 10.155, 7.908], [7.69, 4.812, 3.384], [10.032, 5.039, 2.092], [4.082, 9.69, 4.64], [0.266, 9.717, 0.34], [9.647, 2.789, 6.541], [5.264, 5.993, 8.62], [6.472, 1.651, 8.555], [8.165, 0.793, 7.115], [1.361, 6.481, 4.861], [4.536, 7.97, 1.646], [10.199, 8.102, 5.378], [5.649, 8.176, 10.215], [6.851, 9.308, 1.336], [10.445, 7.231, 0.766], [7.253, 3.675, 9.464], [4.605, 10.309, 0.532], [2.237, 0.617, 4.769], [0.783, 7.744, 9.46], [5.945, 3.048, 3.313], [2.523, 4.145, 4.418], [1.233, 1.005, 7.168], [5.615, 5.951, 2.64], [2.745, 10.41, 2.48], [1.813, 9.966, 8.675], [2.279, 0.448, 0.129], [1.487, 8.04, 6.92], [7.155, 7.448, 5.528], [3.395, 7.909, 8.816], [1.016, 3.968, 6.288], [3.851, 0.213, 6.794], [9.986, 4.447, 4.58], [9.852, 0.414, 5.175], [3.475, 6.023, 0.362], [8.642, 9.46, 3.251], [1.458, 9.084, 4.406], [3.966, 6.054, 5.513], [9.269, 8.633, 9.836], [0.19, 0.891, 9.641], [2.944, 3.503, 10.748], [8.604, 0.374, 1.338], [7.858, 10.763, 9.193], [9.252, 5.173, 10.521], [3.936, 1.718, 1.599], [5.611, 8.371, 7.636], [8.208, 8.8, 7.395], [7.189, 4.239, 1.039], [0.938, 5.101, 0.172], [3.038, 6.216, 2.928], [2.981, 2.668, 6.178], [2.317, 5.321, 8.878], [7.728, 2.076, 4.928], [9.046, 2.608, 0.093], [0.066, 1.277, 1.319], [5.357, 2.515, 10.426], [9.942, 5.417, 7.105], [5.194, 1.212, 4.882], [6.711, 0.444, 3.004]], "Si": [[6.486, 1.686, 4.002], [10.687, 8.351, 10.584], [4.249, 2.98, 0.576], [2.581, 1.111, 6.29], [4.982, 7.531, 8.878], [2.629, 10.135, 4.057], [8.865, 9.618, 8.642], [10.441, 5.614, 0.66], [2.446, 5.047, 10.433], [2.792, 5.805, 4.471], [4.911, 10.72, 5.608], [8.204, 3.961, 10.782], [4.189, 6.379, 1.807], [6.316, 4.443, 2.422], [10.327, 4.207, 6.146], [5.43, 8.919, 0.696], [0.689, 0.346, 0.155], [8.936, 1.501, 5.855], [3.431, 0.209, 1.213], [1.921, 8.368, 8.446], [9.186, 4.23, 3.214], [7.724, 10.299, 2.284], [6.773, 8.59, 6.57], [0.849, 7.904, 5.408], [0.64, 0.078, 8.322], [9.437, 1.739, 1.406]]}}, "run_times": ["melt and quench on the learned potential PET-MAD-S 1.6 (with VASP's single points, to correct its pressure), 6 runs (99 to 102 atoms): 7,574 to 13,119 s each on 4 vCPUs (AMD EPYC).", "r²SCAN+rVV10 relaxation in VASP, 6 runs (99 to 102 atoms): 207 to 628 s each on 16 vCPUs (AMD EPYC, Intel Xeon).", "r²SCAN response to a field in VASP, 4 runs (99 to 102 atoms): 1,266 to 1,541 s each on 16 vCPUs (AMD EPYC).", "r²SCAN+rVV10 force constants in VASP, 4 runs (99 to 102 atoms): 396 to 866 s each on 16 vCPUs (AMD EPYC, Intel Xeon).", "r²SCAN+rVV10 elastic constants in VASP, with no result: 888 s on 16 vCPUs (AMD EPYC).", "HSE06 levels in VASP, 4 runs (99 to 102 atoms): 145 to 161 s each on 16 vCPUs (AMD EPYC).", "r²SCAN optical spectrum in VASP, 4 runs (99 to 102 atoms): 369 to 850 s each on 16 vCPUs (AMD EPYC, Intel Xeon).", "r²SCAN+rVV10 elastic constants in VASP, 5 runs (99 to 102 atoms): 730 to 1,057 s each on 16 vCPUs (AMD EPYC, Intel Xeon).", "r²SCAN response to a field in VASP (again, by damped steps, as the Born charges had missed their sum rule), 2 runs (101 to 102 atoms): 1,582 to 2,346 s each on 16 vCPUs (AMD EPYC, Intel Xeon)."]}